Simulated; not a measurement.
{"formula": "La4Pt", "space_group": "I4/m", "property": "relaxed structure and formation energy", "method": {"name": "r²SCAN", "program": "our DFT code", "known_error": "On alloys and other crystals with few anions or none in our tests, it missed measured formation enthalpies by 0.05 eV per atom and volumes by 1.5% on average. Its competing phases and elements may have used any of our builds. Put on one zero, their energies agreed within 0.13 meV per atom in nine of ten, but about one magnetic run in fifty ended in another state."}, "notes": ["A learned potential took the relaxation's first steps, and DFT finished it. No distortion of lower symmetry was looked for, except any that an order of spins or orbitals brings, so the crystal may be unstable against one.", "The values with spin–orbit coupling rest on a further run, with no atom moved and the spins started along c. All the others leave it out. In our tests on six compounds, our DFT code and VASP differed by 0.01 eV per atom on average in the coupling's effect on the formation energy.", "The hull is built from a list of measured and predicted phases of these elements, in the same method. Most of those were relaxed by a learned potential and then loosely by DFT, which in a few left the potential's cell as it was.", "In our tests the cohesive energies of 22 transition metals missed by 0.4 eV per atom on average, and a compound carries its elements' errors in proportion.", "The states at the Fermi level are averaged over about 0.1 eV.", "The formation energy is relative to double hcp La and fcc Pt.", "Our list of phases has no other structure of this formula, so none was compared."], "caution": "Some of these results are doubtful; see the notes after them.", "values": {"formation_energy_eV_per_atom": -0.485, "energy_above_hull_meV_per_atom": 77, "cohesive_energy_eV_per_atom": 4.77, "band_gap_eV": 0.0, "states_at_fermi_level_per_eV_per_atom": 0.77, "unenhanced_sommerfeld_coefficient_mJ_per_K2_per_mol_of_atoms": 1.81, "density_g_per_cm3": 7.48, "volume_Å3_per_atom": 33.32, "magnetic_order": "antiferromagnetic", "kind_of_order_is_decided_in_this_method": true, "net_moment_μB_per_formula_unit": 0.0, "formation_energy_with_spin_orbit_eV_per_atom": -0.474, "band_gap_with_spin_orbit_eV": 0.0, "states_at_fermi_level_with_spin_orbit_per_eV_per_atom": 0.76, "dimensions_of_bonding": 3, "is_polar": false, "nearest_neighbours_Å": {"La–Pt": 3.13}, "neighbours": {"La": "2 Pt at 3.13 Å (75° apart) and 10 La at 3.51 to 3.88 Å [distorted anticuboctahedron]", "Pt": "8 La at 3.13 Å [cube]"}, "shortest_distances_of_other_pairs_Å": {"Pt–Pt": 3.8}, "lowest_mixture_of_other_formulas": [{"formula": "La7Pt3", "space_group": "P6_3mc", "share_of_atoms": 0.667, "formation_energy_eV_per_atom": -0.844, "structure_is_from": "the Materials Project"}, {"formula": "La", "share_of_atoms": 0.333}], "energy_above_that_mixture_meV_per_atom": 77}, "structure": {"cell": {"a": 9.36, "c": 3.804}, "sites": [["La", "8h", 0.245, 0.4272, 0], ["Pt", "2a", 0, 0, 0]], "relaxed_in": "r²SCAN", "before_relaxation": {"source": "a calculated one from the Alexandria database", "space_group": "I4/m", "cell": {"a": 9.232, "c": 3.788}, "sites": [["La", "8h", 0.2399, 0.4232, 0], ["Pt", "2a", 0, 0, 0]]}}, "notes_on_the_results": {"notes": ["DFT often gives a metal weak moments that the real one lacks, so this one's may not be real."]}, "run_times": {"relaxation_and_ground_state": ["The learned potential PET-MAD, first guess at the structure, which DFT may not use (5 atoms): 9 s on 4 vCPUs (Intel Xeon).", "Our DFT code, r²SCAN single point, 9 runs: from 7 s (5 atoms, 192 k-points, light settings) to 42 s (5 atoms, 648 k-points, spin-polarised) on 4 vCPUs (AMD EPYC), summing to 3.7 min.", "Our DFT code, r²SCAN single point, 2 runs (spin-polarised): 14 s (10 atoms, 96 k-points, light settings) and 22 s (5 atoms, 648 k-points) on 16 vCPUs (AMD EPYC).", "Our DFT code, r²SCAN relaxation, 2 runs (5 atoms, 320 k-points, spin-polarised, 5 steps): 20 to 30 s each on 16 vCPUs (AMD EPYC).", "Our DFT code, r²SCAN single point with band energies (5 atoms, 648 k-points, bands at 370 k-points, spin-polarised): 28 s on 16 vCPUs (AMD EPYC).", "Our DFT code, r²SCAN single point with density of states (5 atoms, 162 k-points, 1,296-point k-mesh for the density of states, spin-polarised): 21 s on 16 vCPUs (AMD EPYC).", "Our DFT code, r²SCAN+SOC single point with density of states (5 atoms, 162 k-points, 1,296-point k-mesh for the density of states): 39 s on 16 vCPUs (AMD EPYC).", "Together these used 62 vCPU-minutes."]}}